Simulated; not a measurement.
{"material": "amorphous SiO₂/largely crystalline HfO₂ with an oxide layer of 50% La and 50% Zr, at 3.6×10¹⁴ cations/cm²", "family": "thinner and thicker dipole layers between amorphous silica and largely crystalline hafnia", "design": {"dopant": "La", "codopant": "Zr", "share": 50, "cations": 4}, "added_cations_1e14_per_cm2": {"La": 1.81, "Zr": 1.81}, "method": "Learned potentials made this structure. NEP89 quenched the two films, and PET-MAD relaxed them, and then, with every mass set to 25 u, melted the middle of the stack at 5000 K, held it at 3200 K for 4.5 ps, cooled it to 1400 K in 9 ps and then to 100 K, and relaxed it. r²SCAN at 500 eV (PAW, Γ point, dipole correction) then relaxed it for up to 12 steps, towards 0.12 eV/Å. Atoms tagged 0 stayed where the potentials put them, and those tagged 2 moved as one body. The undoped stacks' and crystalline oxides' values were calculated beforehand in the DFT code, with the same PAW files. A threshold shift is the vacuum step of a blank, which is the same stack with a layer of HfO₂, less this stack's. The blank's layer has as many cations as this one. What HSE06 adds to the blank is taken from a blank with eight. No cell was tested for whether bonds still join the silica to the hafnia.", "check_against_measurements": "At this dose the method failed its check. With La, Al and Y, mean shifts from the blank were 0.165 V off, where predicting no shift gives 0.166, though the three came out in the measured order. From the stack with no layer, which wasn't the check's zero, they were 0.05 V off. The measured values were interpolated or scaled from other doses, and the other elements and quantities are unchecked at this one. Measured with La alone, in other stacks: −55 mV for each 10¹⁴/cm² (Suarez-Segovia et al., IEEE Electron Device Letters), and −0.35 V from a cap of unknown dose (Sato et al., VLSI Symposium 2008). No measured shift was compared for Zr.", "limits": "There is no silicon channel, gate metal or fixed charge, and the layer was put at the interface by hand. The potentials have no explicit long-range electrostatics. PET-MAD's energies favour large dipoles more than r²SCAN's do, so it probably exaggerates differences between layers. The slab's free faces can set its gap. The melt's height is fixed by an assumed volume for each oxide, which the added thickness mostly repeats.", "note": "This is one small glass. Its step scatters from glass to glass by 0.6 to 1.2 V, depending on the layer, so only the mean of many is a prediction. A state's shares are as the DFT code divides it among the atoms, and another division would give other shares.", "zero_of_the_shifts": "The blank only adds HfO₂ to HfO₂, which should shift nothing, yet its vacuum step lies 0.21 ± 0.05 V from that of the stack with no layer, for an unknown cause. So the zero of these shifts is unsure by about that much, and those from the blank were mostly more negative than the measured ones.", "threshold_shift_of_all_cells_V": {"mean": -0.257, "standard_error": 0.071, "cells": 127, "mean_from_the_stack_with_no_layer": -0.046}, "r2SCAN": {"vacuum_step_hafnia_less_silica_eV": -1.4, "slab_gap_eV": 4.185, "highest_filled_state_shares": {"O": 0.94, "Si": 0.03, "Hf": 0.01, "La": 0.02, "Zr": 0.0}, "lowest_empty_state_shares": {"O": 0.4, "Si": 0.0, "Hf": 0.58, "La": 0.0, "Zr": 0.01}, "threshold_shift_V": -0.272, "largest_force_left_eV_per_angstrom": 0.694, "dopants": {"La": {"effective_coordination_number": 6.3, "oxygen_bond_angstrom": 2.482, "share_of_its_oxygens_on_Si": 0.38, "share_of_its_oxygens_on_Hf": 0.85}, "Zr": {"effective_coordination_number": 4.72, "oxygen_bond_angstrom": 2.056, "share_of_its_oxygens_on_Si": 0.5, "share_of_its_oxygens_on_Hf": 0.7}}, "Si_O_Si_bridges": 42, "oxygens_on_one_Si": 12, "O_O_bonds": 0}, "structure_from_the_learned_potentials": {"cell_angstrom": [10.5, 10.5, 28.0], "elements": "O Si O O O O O O O O O O O Si Si Si O O Si Si O O O O Si Si O Si Si O Si O Si O O O O Si O Si Si O O O Si O O O O O Si O O O O O O O Si O Si O Si O O Si Si Si Si O O O Hf O O Hf Hf O O O O O O O O O O O O Hf O O O Hf O Hf O O O O O O Hf O Hf O O Hf Hf Hf O O Hf O O O Hf Hf O O O O Hf O Hf Hf O Hf O Hf O Hf O O Hf Hf O O O Hf O O O Hf La O O Zr O O La O O Zr O", "tags": "01100111000100001100110111110001100100111000001010010110000111100011001111121122222111212221111211212221112211212222112211212122112221122211121211111111111", "positions_angstrom": [[9.02, 7.674, 6.14], [2.57, 2.939, 15.461], [3.406, 7.44, 10.593], [6.569, 7.898, 8.749], [5.704, 0.952, 7.791], [2.485, 8.745, 12.674], [9.009, 2.539, 13.23], [2.569, 1.783, 9.77], [7.184, 9.766, 6.202], [5.627, 4.313, 5.573], [6.888, 3.154, 7.458], [2.165, 0.853, 12.27], [9.786, 10.264, 6.099], [10.114, 6.482, 6.478], [3.222, 9.884, 6.42], [6.782, 3.162, 5.83], [1.13, 2.166, 14.982], [10.445, 5.059, 12.795], [4.653, 4.762, 6.839], [9.652, 3.538, 6.114], [5.664, 6.142, 10.466], [0.616, 7.692, 10.643], [3.261, 10.345, 7.972], [5.739, 2.5, 9.856], [7.534, 3.11, 13.453], [1.948, 6.945, 10.044], [1.809, 9.82, 10.174], [9.951, 8.476, 11.495], [9.175, 4.836, 8.736], [6.327, 1.685, 5.339], [5.993, 0.391, 6.267], [6.779, 10.056, 10.042], [2.636, 9.87, 11.586], [0.166, 2.249, 5.973], [3.303, 5.57, 6.415], [1.243, 3.129, 11.659], [5.41, 5.811, 7.805], [2.508, 6.942, 6.832], [4.089, 10.233, 10.897], [5.564, 2.335, 11.449], [7.705, 8.865, 9.424], [2.224, 7.022, 8.424], [3.272, 8.268, 6.339], [9.987, 6.098, 8.07], [8.67, 9.215, 6.63], [1.891, 0.118, 5.798], [8.581, 8.24, 10.623], [4.352, 3.371, 7.676], [6.642, 3.343, 12.096], [10.084, 5.055, 5.667], [0.534, 0.724, 6.502], [9.834, 4.438, 10.188], [1.067, 7.062, 6.12], [0.612, 9.96, 14.574], [5.956, 0.834, 12.076], [8.748, 9.251, 8.252], [8.274, 3.358, 5.258], [9.363, 3.619, 7.697], [5.638, 2.512, 8.264], [4.006, 2.711, 11.797], [5.649, 9.959, 11.193], [5.621, 8.456, 11.817], [0.5, 4.584, 11.336], [4.597, 10.316, 5.699], [0.81, 0.624, 8.131], [6.348, 6.304, 9.005], [2.527, 2.192, 11.341], [4.748, 7.064, 11.452], [2.168, 0.381, 9.021], [7.698, 5.417, 9.0], [7.25, 8.778, 15.08], [1.706, 5.436, 10.632], [2.081, 4.678, 18.592], [0.079, 5.915, 18.483], [9.588, 8.665, 16.855], [2.07, 0.753, 22.309], [0.85, 7.385, 17.317], [3.406, 4.082, 14.671], [3.819, 7.152, 22.741], [3.819, 9.959, 22.682], [7.318, 9.961, 22.689], [7.321, 1.902, 22.74], [3.82, 4.709, 22.687], [7.385, 9.029, 19.046], [5.404, 6.182, 15.455], [5.446, 3.659, 16.799], [9.06, 4.756, 20.733], [6.408, 2.41, 14.437], [9.069, 7.477, 20.926], [9.069, 0.755, 22.312], [5.568, 10.004, 20.728], [5.552, 8.67, 16.984], [4.027, 0.814, 18.697], [5.507, 9.791, 18.586], [0.465, 8.934, 19.046], [2.07, 6.004, 22.314], [6.25, 0.891, 17.534], [2.528, 6.322, 17.7], [9.059, 10.004, 20.727], [0.663, 6.622, 15.448], [7.318, 4.712, 22.695], [5.569, 4.756, 20.732], [5.571, 0.754, 22.313], [8.537, 6.734, 15.239], [6.792, 7.237, 16.346], [3.798, 8.758, 19.134], [3.82, 1.9, 22.739], [0.32, 3.34, 21.214], [9.261, 8.722, 14.754], [2.381, 10.12, 18.697], [2.067, 4.751, 20.731], [1.956, 3.59, 16.846], [3.822, 8.589, 21.211], [2.07, 2.225, 20.922], [5.57, 7.477, 20.928], [2.067, 10.0, 20.726], [5.414, 4.253, 15.0], [8.831, 4.812, 18.479], [0.318, 9.959, 22.679], [0.321, 7.152, 22.739], [1.505, 0.895, 17.371], [7.305, 3.385, 19.041], [0.32, 8.589, 21.209], [7.634, 6.156, 17.843], [7.32, 3.345, 21.216], [9.164, 9.772, 18.496], [7.321, 7.153, 22.742], [3.82, 3.34, 21.213], [9.282, 1.061, 17.75], [5.487, 2.587, 18.409], [0.322, 1.9, 22.738], [9.068, 6.006, 22.317], [5.572, 2.227, 20.927], [0.311, 3.358, 18.947], [0.126, 2.386, 17.173], [5.571, 6.005, 22.317], [9.07, 2.228, 20.925], [0.319, 4.71, 22.685], [9.505, 4.051, 16.541], [2.248, 0.042, 15.549], [3.755, 3.563, 19.079], [2.07, 7.474, 20.924], [3.848, 9.595, 14.852], [7.319, 8.594, 21.214], [3.156, 7.355, 14.409], [4.387, 6.352, 12.833], [2.155, 8.994, 16.907], [9.644, 5.276, 14.674], [9.718, 7.882, 12.989], [10.151, 10.1, 11.753], [5.948, 0.159, 15.178], [8.696, 0.096, 14.175], [3.561, 1.662, 15.614], [10.238, 0.878, 13.274], [7.608, 4.551, 14.223]]}, "structure_after_r2SCAN": {"cell_angstrom": [10.5, 10.5, 28.0], "elements": "O Si O O O O O O O O O O O Si Si Si O O Si Si O O O O Si Si O Si Si O Si O Si O O O O Si O Si Si O O O Si O O O O O Si O O O O O O O Si O Si O Si O O Si Si Si Si O O O Hf O O Hf Hf O O O O O O O O O O O O Hf O O O Hf O Hf O O O O O O Hf O Hf O O Hf Hf Hf O O Hf O O O Hf Hf O O O O Hf O Hf Hf O Hf O Hf O Hf O O Hf Hf O O O Hf O O O Hf La O O Zr O O La O O Zr O", "tags": "01100111000100001100110111110001100100111000001010010110000111100011001111121122222111212221111211212221112211212222112211212122112221122211121211111111111", "positions_angstrom": [[9.02, 7.674, 6.14], [2.774, 3.512, 15.037], [3.448, 7.378, 10.747], [6.569, 7.898, 8.749], [5.704, 0.952, 7.791], [2.502, 8.837, 12.774], [8.981, 2.834, 12.719], [2.584, 1.789, 9.738], [7.184, 9.766, 6.202], [5.627, 4.313, 5.573], [6.888, 3.154, 7.458], [2.17, 0.893, 12.241], [9.786, 10.264, 6.099], [10.114, 6.482, 6.478], [3.222, 9.884, 6.42], [6.782, 3.162, 5.83], [1.341, 2.789, 14.545], [10.642, 5.244, 12.61], [4.653, 4.762, 6.839], [9.652, 3.538, 6.114], [5.703, 6.186, 10.479], [0.691, 7.591, 10.608], [3.261, 10.345, 7.972], [5.671, 2.461, 9.83], [7.639, 3.634, 13.063], [2.049, 6.885, 10.042], [1.925, 9.788, 10.172], [9.993, 8.425, 11.331], [9.175, 4.836, 8.736], [6.327, 1.685, 5.339], [5.993, 0.391, 6.267], [6.878, 10.084, 10.079], [2.7, 9.876, 11.614], [0.166, 2.249, 5.973], [3.303, 5.57, 6.415], [1.169, 3.072, 11.547], [5.41, 5.811, 7.805], [2.508, 6.942, 6.832], [4.15, 10.302, 10.947], [5.528, 2.487, 11.411], [7.718, 8.839, 9.42], [2.224, 7.022, 8.424], [3.272, 8.268, 6.339], [9.987, 6.098, 8.07], [8.67, 9.215, 6.63], [1.891, 0.118, 5.798], [8.596, 8.089, 10.54], [4.352, 3.371, 7.676], [6.54, 3.661, 11.83], [10.084, 5.055, 5.667], [0.534, 0.724, 6.502], [9.839, 4.428, 10.16], [1.067, 7.062, 6.12], [0.383, 10.659, 14.245], [6.001, 1.01, 12.041], [8.748, 9.251, 8.252], [8.274, 3.358, 5.258], [9.363, 3.619, 7.697], [5.638, 2.512, 8.264], [3.962, 2.802, 11.775], [5.717, 10.068, 11.206], [5.693, 8.56, 11.832], [0.573, 4.594, 11.212], [4.597, 10.316, 5.699], [0.81, 0.624, 8.131], [6.348, 6.304, 9.005], [2.526, 2.217, 11.294], [4.877, 7.116, 11.528], [2.168, 0.381, 9.021], [7.698, 5.417, 9.0], [7.566, 9.733, 15.436], [1.822, 5.316, 10.452], [2.215, 5.325, 18.043], [0.329, 6.519, 18.092], [9.788, 9.246, 16.481], [2.186, 1.368, 21.757], [0.948, 8.038, 16.94], [3.592, 4.652, 14.276], [3.935, 7.766, 22.189], [3.935, 10.573, 22.13], [7.434, 10.575, 22.137], [7.437, 2.517, 22.188], [3.936, 5.324, 22.135], [7.437, 9.584, 18.4], [5.702, 6.816, 15.326], [5.539, 4.377, 16.286], [9.176, 5.37, 20.181], [6.618, 3.077, 14.214], [9.184, 8.092, 20.374], [9.185, 1.37, 21.76], [5.684, 10.618, 20.176], [5.382, 9.243, 16.517], [4.072, 1.456, 18.164], [5.541, 10.465, 18.055], [0.567, 9.604, 18.54], [2.186, 6.618, 21.762], [6.336, 1.554, 17.075], [2.698, 6.916, 16.979], [9.174, 10.619, 20.175], [0.573, 7.33, 15.119], [7.433, 5.326, 22.143], [5.684, 5.37, 20.18], [5.687, 1.369, 21.761], [8.373, 7.401, 14.947], [6.982, 7.972, 16.315], [3.849, 9.388, 18.608], [3.935, 2.514, 22.187], [0.436, 3.955, 20.662], [9.276, 9.255, 14.482], [2.466, 10.777, 18.14], [2.183, 5.366, 20.179], [2.125, 4.158, 16.405], [3.937, 9.204, 20.658], [2.186, 2.84, 20.37], [5.686, 8.091, 20.376], [2.183, 10.615, 20.174], [5.579, 5.052, 14.42], [9.044, 5.356, 18.005], [0.433, 10.574, 22.127], [0.436, 7.766, 22.187], [1.552, 1.446, 16.779], [7.462, 4.02, 18.502], [0.436, 9.203, 20.657], [7.893, 6.827, 17.678], [7.436, 3.96, 20.664], [9.229, 10.453, 17.957], [7.437, 7.768, 22.19], [3.936, 3.955, 20.661], [9.398, 1.714, 17.186], [5.614, 3.313, 17.835], [0.437, 2.515, 22.186], [9.184, 6.62, 21.765], [5.688, 2.842, 20.375], [0.431, 3.961, 18.386], [0.266, 3.019, 16.543], [5.687, 6.619, 21.765], [9.186, 2.843, 20.373], [0.434, 5.324, 22.132], [9.642, 4.736, 16.022], [2.295, 0.68, 14.903], [3.875, 4.216, 18.565], [2.186, 8.089, 20.372], [3.994, 10.268, 14.346], [7.435, 9.209, 20.661], [3.65, 8.001, 14.821], [4.826, 6.447, 12.979], [2.277, 9.597, 16.296], [9.695, 6.09, 14.208], [9.745, 7.935, 12.873], [10.182, 10.05, 11.354], [6.023, 0.846, 14.754], [8.474, 0.219, 13.276], [3.704, 2.192, 15.187], [10.062, 1.101, 12.617], [7.788, 5.162, 13.595]]}, "run_times": ["melt and quench of 2 cells with the learned potential PET-MAD, 64 runs (155 atoms): 3,767 to 5,596 s each on 4 vCPUs (AMD EPYC, Intel Xeon).", "r²SCAN relaxation, 128 runs (155 atoms): 109 to 782 s each on 16 vCPUs (AMD EPYC, Intel Xeon).", "HSE06 single point, 3 runs (155 atoms): 532 to 714 s each on 16 vCPUs (AMD EPYC, Intel Xeon)."]}